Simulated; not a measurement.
{"formula": "SrMg2CrN4", "space_group": "Pmn2_1", "property": "spin–orbit splittings at the band edges", "method": {"name": "r²SCAN with spin–orbit coupling", "program": "dft", "known_error": "In our tests on 11 semiconductors with no atom heavier than tellurium, r²SCAN's split-off energies were typically 5% under the measured ones (in Carrier and Wei, arXiv:cond-mat/0403409), while its gaps are usually too narrow, and its spin splittings have had only one test against measurement (Sakano et al., arXiv:1205.3005)."}, "notes": ["The bands, and so the gap, were made self-consistent with spin–orbit coupling, with no atom moved.", "Coordinates of k are in the reciprocal axes of the conventional cell.", "The remaining notes are on the crystal's structure and ground state.", "The gap in r²SCAN is typically 20 to 30% too narrow, by our tests."], "values": {"r²SCAN_gap_without_the_coupling_eV": 1.87, "r²SCAN_gap_with_the_coupling_eV": 1.86, "valence_top_at": "zone-boundary point k = (0, 0.5, 0)", "conduction_bottom_at": "near k = (0.5, 0.42, 0.5)", "valence_spin_splitting_meV": 0, "valence_spin_splitting_coefficient_α_eV_Å": "under 0.05", "conduction_spin_splitting_meV": 0}, "structure": {"cell": {"a": 7.235, "b": 5.597, "c": 5.391}, "sites": [["Sr", "2a", 0, 0.1592, 0], ["Mg", "4b", 0.2433, 0.333, 0.4862], ["Cr", "2a", 0, 0.8011, 0.4772], ["N", "2a", 0, 0.1175, 0.512], ["N", "2a", 0, 0.739, 0.1604], ["N", "4b", 0.1924, 0.6755, 0.6116]], "relaxed_in": "r²SCAN", "starting_structure": "a calculated one from the Alexandria database"}, "ground_state": {"method": "r²SCAN", "program": "dft", "energy_above_hull_meV_per_atom": 43, "magnetic_order": "none"}, "notes_on_the_results": {"notes": ["Without the coupling, the valence edge at the zone-boundary point k = (0, 0.5, 0) has three levels within 161 meV. With it, the second pair of levels there lies 118 meV lower than the first, and the third 161 meV lower. The closest fit to one threefold level has a split-off energy of under 1 meV. That doesn't count as a value, since unrelated levels can fit so small an energy by chance.", "Without the coupling, the conduction edge isn't a threefold level that lies clear of the other bands, so it gets no split-off energy.", "Spins at the valence edge: the band's two branches lie within 1 meV of each other. Near the zone-boundary point k = (0, 0.5, 0) they have no splitting that is linear in k, or one with a coefficient under 0.05 eV Å.", "Spins at the conduction edge: the band's two branches lie within 1 meV of each other. The edge lies 0.094 Å⁻¹ from the zone-boundary point k = (0.5, 0.5, 0.5), where time reversal makes them meet, and 2.6 meV lower than the band there. That is more than the splitting, so the edge has been moved by something else, and no linear coefficient describes it."]}, "run_times": {"this_property": ["r²SCAN+SOC single point with band energies (16 atoms, 48 k-points, with a search for the band edges over many further k-points): 41 s on 16 vCPUs (AMD EPYC)."]}}